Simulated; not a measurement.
{"formula": "La2AgSn", "space_group": "Fm-3m", "property": "orbital make-up of the electronic states", "method": {"name": "r²SCAN, with Löwdin's projections of the states", "program": "our DFT code", "known_error": "In our tests on 61 crystals, our DFT code and VASP agreed within 0.05 eV on a centre and 1 point on a share nine times in ten, but another choice of orbitals often changes a share by 10 to 60% of itself, and typically moves a centre by 0.1 eV, or by 0.3 for an early metal's d and 0.7 for a metal's p."}, "notes": ["Our DFT code projects the states on free atoms' orbitals, made orthogonal by Löwdin's method, and our own script averages over energy, so counts and shares are approximate.", "A shell's centre is the mean energy of the middle 80% of its filled states, over all its element's atoms, and its marks are the means around their 10% and 90% points. Its count includes its share of the bonds, so a formally empty shell has one too.", "Energies are from the Fermi level, and states are counted down to −12 eV, or −17 for La 5d, Sn 5s and Sn 5p. A shell may have gaps between its marks, so its centre is a mean and needn't be a level. Weight in a distant band can pull a mark far out, and the centre too.", "Densities of states are of both spins, and are converged to about 5%, except beside narrow peaks and in dips. Those at the Fermi level are averaged over about 0.1 eV, so beside a steep edge they take in its tail.", "The rest of the states lies in shells that aren't named, such as most elements' outer s, or in no orbital, as between the atoms. Most metals' empty p shells aren't projected on, so their neighbours' counts and shares take in part of that weight.", "The d shell of La is wide enough to take in part of the neighbours' states, so its weight in the filled states and at the Fermi level can be too high.", "The f shell of La is empty in the free atom, so its count is mixed in from other states, and its weight in the filled states and at the Fermi level depends much on the projection.", "These states are calculated without spin–orbit coupling, which would split Sn 5p."], "caution": "The crystal's structure or ground state is in some doubt; see the notes after the results.", "values": {"filled_shells": {"La 5d": {"electrons_per_atom": 2.2, "centre_eV": -1.94, "lower_mark_eV": -5.5, "upper_mark_eV": -0.3}, "La 4f": {"electrons_per_atom": 0.1, "centre_eV": -1.53, "lower_mark_eV": -4.7, "upper_mark_eV": -0.2}, "Ag 4d": {"electrons_per_atom": 9.8, "centre_eV": -5.02, "lower_mark_eV": -5.1, "upper_mark_eV": -4.9}, "Sn 5s": {"electrons_per_atom": 1.4, "centre_eV": -7.36, "lower_mark_eV": -7.6, "upper_mark_eV": -5.8}, "Sn 5p": {"electrons_per_atom": 2.9, "centre_eV": -1.88, "lower_mark_eV": -3.5, "upper_mark_eV": -1.1}}, "states_at_the_fermi_level_per_eV_per_atom": 0.44, "mean_states_per_eV_per_atom_in_ranges_from_the_fermi_level": {"−1.5 to 0 eV": 0.57, "−0.3 to 0 eV": 0.42, "0 to 0.3 eV": 0.87, "0 to 1.5 eV": 1.49}, "shares_at_the_fermi_level_percent": {"La 5d": 74, "La 4f": 8, "Sn 5p": 5, "Sn 5s": 2, "Ag 4d": 1, "the rest": 10}, "states_at_the_fermi_level_per_eV_per_atom_of_its_element": {"La 5d": 0.65, "La 4f": 0.068, "Ag 4d": 0.022, "Sn 5s": 0.027, "Sn 5p": 0.095}}, "structure": {"cell": {"a": 7.796}, "sites": [["La", "8c", 0.25, 0.25, 0.25], ["Ag", "4a", 0, 0, 0], ["Sn", "4b", 0.5, 0.5, 0.5]], "relaxed_in": "r²SCAN", "starting_structure": "a calculated one from the Materials Project"}, "ground_state": {"method": "r²SCAN", "program": "our DFT code", "energy_above_hull_meV_per_atom": 56, "magnetic_order": "ferromagnetic"}, "notes_on_the_results": {"notes": ["Within 1.5 eV of the Fermi level the density of states, per eV and atom and averaged over about 0.1 eV, is highest (3.73) at the upper end of that range. Within 1.5 eV of the Fermi level it is lowest (0.27) at −0.80 eV.", "The remaining notes are on the crystal's structure and ground state.", "DFT often gives a metal weak moments that the real one lacks, so this one's may not be real."]}, "run_times": {"this_property": ["Our DFT code, r²SCAN single point with density of states (4 atoms, 8×8×8 k-mesh, 15×15×15 k-mesh for the density of states, spin-polarised): 42 s on 4 vCPUs (AMD EPYC)."]}}